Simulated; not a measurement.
{"formula": "TaNi6Cu5", "space_group": "P2/m", "property": "optical response and colour of a metal", "method": {"name": "r²SCAN", "program": "dft", "known_error": "In our tests on 21 metals, its reflectance near 633 nm missed the measured one by 4 percentage points in the median, but by 19 to 28 in copper, TiN and AuAl₂, and in an earlier test by 38 in VN."}, "notes": ["The spectrum is that of independent particles, without local fields or spin–orbit coupling. The free electrons' damping isn't calculated, but taken as 0.1 eV. The transitions between bands are smeared by 0.1 eV, and their lifetimes, which would smooth peaks and dips, are left out.", "A reflectance is a flat surface's at normal incidence, and the colour is that of its mirror reflection in daylight. They and ε are means over polarisations. The film is free-standing and has that mean ε, and the sunlight is AM1.5G. The sphere is far smaller than the wavelength, and a value for a range is a mean over photon energy.", "r²SCAN puts the filled d bands of Cu too high, so any transitions from them begin too low, in a true metal by some tenths of an eV.", "The lowest plasmon is taken as the first energy at which ε₁ rises through zero with an ε₂ under 2, or under 5 if that zero is sharp. The strongest peak of energy loss can lie far higher. Over 8 eV ε₁ often grazes zero, so the plasmon can be many eV wide, and another zero could have counted. Its energy hasn't been tested against measurement."], "structure": {"cell": {"a": 4.272, "b": 5.215, "c": 6.158, "beta": 94.51}, "sites": [["Ta", "1a", 0, 0, 0], ["Ni", "2j", 0.5, 0.257, 0], ["Ni", "4o", 0.1539, 0.2527, 0.3351], ["Cu", "1b", 0, 0.5, 0], ["Cu", "2m", 0.3495, 0, 0.6638], ["Cu", "2n", 0.344, 0.5, 0.6679]], "relaxed_in": "r²SCAN", "starting_structure": "a calculated one from the Alexandria database"}, "values": {"unscreened_plasma_energy_of_free_electrons_eV": 3.71, "least_unscreened_plasma_energy_over_polarisations_eV": 2.97, "polarisation_of_plasmon_and_onset": "in the direction in which the crystal conducts best", "lowest_plasmon_eV": 11.95, "interband_onset_eV": null, "reflectance_percent": {"450 nm": 58, "550 nm": 64, "633 nm": 67, "650 nm": 68}, "permittivity_at_633_nm": {"ε1": -12, "ε2": 26}, "interband_ε2": {"0.5 eV": 85, "0.75 eV": 68, "1 eV": 50, "1.25 eV": 43, "1.5 eV": 38, "2 eV": 25, "3 eV": 12, "5 eV": 7.8}, "plasmonic_quality_−ε1/ε2_at_633_nm": 0.46, "colour_CIELAB": {"L*": 84, "a*": 0, "b*": 5, "C*": 5}, "sunlight_absorbed_by_an_opaque_piece_percent": 34, "daylight_through_a_10_nm_film_percent": 20, "width_of_hyperbolic_range_eV": 0.0, "absorption_of_a_small_sphere_in_water_um2_per_um3": {"400 to 700 nm": 15, "700 to 1350 nm": 3.5}, "mean_interband_ε2_from_800_to_2500_nm": 55}, "ground_state": {"method": "r²SCAN", "program": "dft", "energy_above_hull_meV_per_atom": 79, "magnetic_order": "none"}, "notes_on_the_results": {"notes": ["The free electrons' plasma energy is 3.71 eV (4.8 nearly perpendicular to the bc plane, 3.0 along b and 3.0 at 8° from c). The plasmon is given for light polarised in the direction in which the crystal conducts best. With the transitions between bands, the lowest plasmon lies at 11.95 eV, where that polarisation's ε₁ rises through zero and ε₂, with the free electrons' part, is 1.8.", "For light polarised in the direction in which the crystal conducts best, the ε₂ of the transitions between bands is already over 1 at 0.3 eV, the lowest energy that is looked at, so no onset is given. A clear window, in which it stays under 1 just above the plasmon, is looked for only where the plasmon lies under 5 eV.", "At 633 nm, depending on the polarisation, the reflectance runs from 65 to 69%, a contrast of 3 points by the unrounded values.", "The absorption of a small sphere of it in water has no strong, clear peak between 0.5 and 5 eV, but rises to 67 μm² per μm³ by 5 eV. The sphere's plasmon needs ε₁ near −3.5 and a small ε₂.", "From 0.31 eV to 1.38 eV, ε₁ is negative for one polarisation and positive for another. But to count as hyperbolic it has to be larger in size than ε₂ in both, and no such range is 0.05 eV wide. Within that stretch it comes nearest at 0.48 eV, where ε is −83 + 81i nearly perpendicular to the bc plane and 31 + 103i at 6° from c."]}, "run_times": {"this_property": ["r²SCAN single point with independent-particle optics (12 atoms, 462 k-points, 231-point k-mesh for the optics, 191 bands, k·p interpolation between the k-points): 1.8 min on 16 vCPUs (Intel Xeon)."]}}